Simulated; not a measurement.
{"formula": "Ba2Mg3In5", "space_group": "P-4m2", "property": "Bader charges", "method": {"name": "r²SCAN, with Bader's analysis of the density", "program": "our DFT code", "known_error": "In our tests on over 100 crystals, our DFT code's and VASP's mean charges of an element differed by 0.01 e in the median, and by about 0.3 e at most, in perchlorates, where our DFT code's match a calculation with all the electrons."}, "notes": ["Sites are numbered by element in the order of the structure's list, and are given only where an element's atoms differ by 0.05 e or more.", "A Bader charge is not an oxidation state: in a salt it's usually smaller, and in an alloy it also counts how the atoms share the space.", "Our own script averages the atoms' charges, and gives any maximum of the density on a bond between two like atoms of a non-metal or metalloid to those atoms.", "Electrons between the atoms, as in an electride, count as an atom's unless the density has a maximum there."], "caution": "The crystal's structure or ground state is in some doubt; see the notes after the results.", "structure": {"cell": {"a": 4.889, "c": 12.615}, "sites": [["Ba", "2g", 0, 0.5, 0.2613], ["Mg", "1a", 0, 0, 0], ["Mg", "2g", 0, 0.5, 0.8656], ["In", "1b", 0.5, 0.5, 0], ["In", "1c", 0.5, 0.5, 0.5], ["In", "1d", 0, 0, 0.5], ["In", "2g", 0, 0.5, 0.638]], "relaxed_in": "r²SCAN", "starting_structure": "a calculated one from the Alexandria database"}, "values": {"mean_charges_e": {"Ba": 1.2, "Mg": 0.66, "In": -0.88}, "charges_of_unlike_sites_e": {"Mg1": 0.57, "Mg2": 0.71, "In1": -2.16, "In2": -0.24, "In3": -0.24, "In4": -0.88}, "mean_basin_volumes_Å3": {"Ba": 30.9, "Mg": 18.5, "In": 36.8}}, "ground_state": {"method": "r²SCAN", "program": "our DFT code", "energy_above_hull_meV_per_atom": 94, "magnetic_order": "none"}, "notes_on_the_results": {"notes": ["The remaining notes are on the crystal's structure and ground state.", "The crystal lies 94 meV per atom above another structure of this formula, one built by analogy with a form of Sr₂Mg₃In₅, in space group P-4m2 too but with its atoms arranged differently."]}, "run_times": {"this_property": ["Our DFT code, r²SCAN single point with Bader charges (10 atoms, 294 k-points): 66 s on 4 vCPUs (Intel Xeon)."]}}